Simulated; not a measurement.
{"formula": "GaOF", "space_group": "Fddd", "property": "spin–orbit splittings at the band edges", "method": {"name": "r²SCAN with spin–orbit coupling", "program": "dft", "known_error": "In our tests on 11 semiconductors with no atom heavier than tellurium, r²SCAN's split-off energies were typically 5% under the measured ones (in Carrier and Wei, arXiv:cond-mat/0403409), while its gaps are usually too narrow, and its spin splittings have had only one test against measurement (Sakano et al., arXiv:1205.3005)."}, "notes": ["The bands, and so the gap, were made self-consistent with spin–orbit coupling, with no atom moved.", "The crystal has an inversion, which with time reversal keeps every level twofold, so no band's spins are split.", "The remaining notes are on the crystal's structure and ground state.", "The gap in r²SCAN is typically 20 to 30% too narrow, by our tests."], "caution": "The crystal's structure or ground state is in some doubt; see the notes after the results.", "structure": {"origin_choice": 2, "cell": {"a": 6.645, "b": 7.547, "c": 9.348}, "sites": [["Ga", "16f", 0.125, 0.4234, 0.125], ["O", "16g", 0.125, 0.125, 0.4869], ["F", "16c", 0, 0, 0]], "relaxed_in": "r²SCAN", "starting_structure": "a calculated one from the Open Quantum Materials Database"}, "values": {"r²SCAN_gap_without_the_coupling_eV": 3.23, "r²SCAN_gap_with_the_coupling_eV": 3.23, "valence_top_at": "Γ", "conduction_bottom_at": "Γ", "valence_spin_splitting_meV": 0, "valence_spin_splitting_coefficient_α_eV_Å": 0, "conduction_spin_splitting_meV": 0, "conduction_spin_splitting_coefficient_α_eV_Å": 0}, "ground_state": {"method": "r²SCAN", "program": "dft", "energy_above_hull_meV_per_atom": 86, "magnetic_order": "none"}, "notes_on_the_results": {"notes": ["Without the coupling, neither edge is a threefold level that lies clear of the other bands, so no split-off energy is given.", "The remaining notes are on the crystal's structure and ground state.", "Another structure of this formula, one from OQMD in space group P4_12_12, lies 72 meV per atom below the crystal."]}, "run_times": {"this_property": ["r²SCAN+SOC single point with band energies (12 atoms, 72 k-points, with a search for the band edges over many further k-points): 5 s on 16 vCPUs (AMD EPYC)."]}}